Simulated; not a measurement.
{"material": "amorphous Fe₇₀B₁₅Cr₁₅", "nominal_atomic_percent": {"B": 15.0, "Cr": 15.0, "Fe": 70.0}, "how_its_cells_were_made": "The learned potential PET-OMat-S 1.0 cooled 4 melts of about 100 atoms (starting temperature 2300 to 2700 K) at 64 to 73 K/ps, with its pressure corrected to DFT's, to 45% of their starting temperature, and then to 300 K in a few ps. VASP, in r²SCAN at one k-point, with collinear spin from a ferromagnetic start, then relaxed each glass's atoms and volume at 0 K. So fast a quench leaves more disorder than a real glass has, and the composition may really crystallise or unmix.", "cell": "Number 4 of 4. One cell's values scatter about the glass's.", "atoms_in_the_cell": {"B": 16, "Cr": 15, "Fe": 72}, "structure": {"method": "A learned potential's quench, relaxed in r²SCAN by VASP.", "cubic_cell_side_angstrom": 10.423, "positions_angstrom": {"B": [[10.0, 2.12, 0.72], [10.09, 5.26, 7.97], [5.28, 5.11, 5.78], [6.59, 6.41, 0.73], [3.86, 5.26, 4.43], [5.0, 8.77, 2.2], [6.45, 2.81, 9.08], [1.4, 0.11, 9.05], [6.58, 0.59, 3.99], [4.4, 1.65, 7.08], [2.92, 7.87, 6.14], [1.75, 5.11, 0.25], [9.41, 9.83, 4.8], [1.89, 7.98, 2.95], [3.93, 4.34, 8.59], [9.09, 8.57, 2.04]], "Cr": [[5.79, 0.41, 1.91], [2.33, 5.27, 2.57], [8.37, 5.64, 3.82], [6.52, 7.78, 9.31], [5.83, 0.04, 7.96], [0.07, 5.76, 1.29], [1.77, 2.31, 9.56], [4.42, 3.22, 5.21], [2.39, 3.58, 4.43], [3.97, 3.19, 2.58], [4.51, 2.21, 9.14], [5.81, 4.93, 3.78], [8.41, 1.59, 4.92], [2.05, 1.19, 3.15], [9.7, 1.12, 9.19]], "Fe": [[2.95, 9.24, 4.33], [8.37, 3.44, 3.7], [6.9, 3.62, 5.62], [0.34, 2.55, 5.3], [0.07, 7.05, 3.16], [0.47, 6.61, 9.55], [0.85, 8.34, 5.07], [7.91, 1.84, 1.83], [7.03, 4.52, 1.7], [3.39, 5.49, 6.74], [1.09, 0.48, 0.73], [0.55, 8.45, 0.99], [7.78, 4.41, 8.03], [4.74, 7.59, 0.53], [1.36, 3.17, 1.62], [2.48, 8.82, 9.75], [10.18, 3.08, 7.74], [9.34, 8.58, 6.53], [5.72, 2.68, 0.8], [7.44, 9.99, 5.75], [1.16, 1.23, 7.36], [1.23, 7.03, 7.29], [4.41, 9.71, 6.17], [6.98, 0.85, 10.02], [3.37, 3.91, 0.22], [5.83, 1.34, 5.68], [9.9, 6.44, 5.56], [7.0, 8.8, 1.32], [4.69, 5.44, 1.51], [6.29, 7.0, 2.78], [2.11, 6.39, 4.75], [3.31, 0.35, 8.35], [8.43, 8.11, 4.11], [4.79, 9.88, 10.21], [8.12, 9.66, 8.41], [5.65, 5.98, 7.71], [3.9, 7.23, 3.11], [5.39, 3.56, 7.4], [0.32, 9.63, 2.99], [3.43, 1.36, 0.92], [10.12, 1.65, 2.8], [8.41, 6.66, 1.79], [10.34, 4.02, 9.91], [9.47, 0.55, 6.76], [4.07, 8.08, 7.98], [8.19, 10.21, 3.1], [6.17, 2.58, 3.4], [6.53, 8.19, 6.84], [8.29, 5.57, 10.07], [9.32, 3.89, 1.68], [3.02, 9.44, 1.8], [2.41, 7.01, 1.05], [4.73, 7.16, 5.4], [9.14, 10.33, 0.81], [8.18, 3.01, 10.06], [1.03, 4.72, 6.26], [0.77, 0.28, 5.09], [2.73, 3.02, 7.21], [8.79, 8.03, 10.3], [7.2, 6.21, 5.8], [4.41, 0.82, 3.75], [7.62, 1.89, 7.55], [1.86, 9.42, 7.06], [3.41, 6.23, 9.44], [0.19, 4.6, 3.83], [1.75, 4.74, 8.55], [8.68, 6.83, 7.93], [5.79, 4.71, 9.81], [5.82, 9.05, 4.15], [0.04, 8.99, 8.83], [9.08, 4.27, 6.02], [2.92, 1.14, 5.64]]}}, "density": {"method": "The volume that VASP's r²SCAN gave after the learned potential's quench.", "known_error": "Against 31 measured amorphous metals it was 3% high on average, and its root-mean-square error in a change was 9%.", "g_per_cm3": 7.29}}